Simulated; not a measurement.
{"formula": "LaWO4Cl", "space_group": "Pnma", "property": "orbital make-up of the electronic states", "method": {"name": "r²SCAN, with Löwdin's projections of the states", "program": "our DFT code", "known_error": "In our tests on 61 crystals, our DFT code and VASP agreed within 0.05 eV on a centre and 1 point on a share nine times in ten, but another choice of orbitals often changes a share by 10 to 60% of itself, and typically moves a centre by 0.1 eV, or by 0.3 for an early metal's d and 0.7 for a metal's p."}, "notes": ["Our DFT code projects the states on free atoms' orbitals, made orthogonal by Löwdin's method, and our own script averages over energy, so counts and shares are approximate.", "A shell's centre is the mean energy of the middle 80% of its filled states, over all its element's atoms, and its marks are the means around their 10% and 90% points. Its count includes its share of the bonds, so a formally empty shell has one too.", "What a shell has below the lowest energy that is counted, as in the 2s bands of N, O and F, is left out, so its count can be short.", "Energies are from the valence-band top, and states are counted down to −12 eV. A shell may have gaps between its marks, so its centre is a mean and needn't be a level. Weight in a distant band can pull a mark far out, and the centre too.", "The shares of the highest filled and the lowest empty state are means over any states that are degenerate with them. Those within 0.3 eV can differ, since a flatter band nearby can outweigh that state.", "The rest of the states lies in shells that aren't named, such as most elements' outer s, or in no orbital, as between the atoms. Most metals' empty p shells aren't projected on, so their neighbours' counts and shares take in part of that weight.", "The d shell of La is wide enough to take in part of the neighbours' states, so its weight in the filled states can be too high.", "The f shell of La is empty in the free atom, so its count is mixed in from other states, and its weight in the filled states depends much on the projection.", "r²SCAN puts the empty f levels of La too low, so their share of the lowest empty states can be too high.", "These states are calculated without spin–orbit coupling, which would split W 5d.", "The remaining notes are on the crystal's structure and ground state.", "A real form can lie above another if it is made at high pressure or temperature. DFT can also misrank two forms, as r²SCAN puts rutile above anatase, and hcp Co above bcc.", "In a wide-gap oxide of Ti, V, Nb, Ta, Mo or W, the gap in r²SCAN is typically 0 to 15% below the measured edge of absorption, by our tests."], "structure": {"cell": {"a": 19.218, "b": 5.809, "c": 4.014}, "sites": [["La", "4c", 0.1025, 0.25, 0.2472], ["W", "4c", 0.3193, 0.25, 0.1816], ["O", "4c", 0.2285, 0.25, 0.257], ["O", "4c", 0.3233, 0.25, 0.7399], ["O", "8d", 0.1341, 0.0176, 0.7516], ["Cl", "4c", 0.4845, 0.25, 0.7523]], "relaxed_in": "r²SCAN", "starting_structure": "a calculated one from the Materials Project"}, "values": {"filled_shells": {"La 5d": {"electrons_per_atom": 1.1, "centre_eV": -2.62, "lower_mark_eV": -4.4, "upper_mark_eV": -0.9}, "La 4f": {"electrons_per_atom": 0.2, "centre_eV": -1.68, "lower_mark_eV": -3.8, "upper_mark_eV": -0.5}, "W 5d": {"electrons_per_atom": 3.1, "centre_eV": -3.95, "lower_mark_eV": -4.9, "upper_mark_eV": -2.5}, "O 2p": {"electrons_per_atom": 4.8, "centre_eV": -2.26, "lower_mark_eV": -4.4, "upper_mark_eV": -0.5}, "Cl 3p": {"electrons_per_atom": 5.5, "centre_eV": -1.09, "lower_mark_eV": -2.2, "upper_mark_eV": -0.3}}, "shares_within_0.3_eV_of_the_valence_band_top_percent": {"O 2p": 62, "Cl 3p": 35, "La 5d": 1, "the rest": 1}, "shares_within_0.3_eV_of_the_conduction_band_bottom_percent": {"W 5d": 62, "O 2p": 24, "La 5d": 8, "La 4f": 4, "the rest": 2}, "shares_of_the_highest_filled_state_percent": {"Cl 3p": 94, "O 2p": 5, "La 5d": 1, "the rest": 1}, "shares_of_the_lowest_empty_state_percent": {"W 5d": 65, "O 2p": 23, "La 5d": 10, "La 4f": 1, "the rest": 1}}, "ground_state": {"method": "r²SCAN", "program": "our DFT code", "energy_above_hull_meV_per_atom": 11, "magnetic_order": "none"}, "notes_on_the_results": {"notes": ["The remaining notes are on the crystal's structure and ground state.", "The crystal lies 11 meV per atom above another structure of this formula, one built by analogy with a form of LaMoO₄Cl, in space group P2_1/c."]}, "run_times": {"this_property": ["Our DFT code, r²SCAN single point with density of states (28 atoms, 90 k-points, 420-point k-mesh for the density of states): 51 s on 16 vCPUs (AMD EPYC)."]}}